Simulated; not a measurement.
{"formula": "Cs2KSb2Cl9", "space_group": "P-3m1", "property": "orbital make-up of the electronic states", "method": {"name": "r²SCAN+rVV10, with Löwdin's projections of the states", "program": "our DFT code", "known_error": "In our tests on 61 crystals, our DFT code and VASP agreed within 0.05 eV on a centre and 1 point on a share nine times in ten, but another choice of orbitals often changes a share by 10 to 60% of itself, and typically moves a centre by 0.1 eV, or by 0.3 for an early metal's d and 0.7 for a metal's p."}, "notes": ["Our DFT code projects the states on free atoms' orbitals, made orthogonal by Löwdin's method, and our own script averages over energy, so counts and shares are approximate.", "A shell's centre is the mean energy of the middle 80% of its filled states, over all its element's atoms, and its marks are the means around their 10% and 90% points. Its count includes its share of the bonds, so a formally empty shell has one too.", "Energies are from the valence-band top, and states are counted down to −17 eV. A shell may have gaps between its marks, so its centre is a mean and needn't be a level. Weight in a distant band can pull a mark far out, and the centre too.", "The shares of the highest filled and the lowest empty state are means over any states that are degenerate with them. Those within 0.3 eV can differ, since a flatter band nearby can outweigh that state.", "The rest of the states lies in shells that aren't named, such as most elements' outer s, or in no orbital, as between the atoms. Most metals' empty p shells aren't projected on, so their neighbours' counts and shares take in part of that weight.", "The empty d shell of Cs isn't projected on, so the other atoms' shares take in part of that weight.", "These states are calculated without spin–orbit coupling, which would split Cs 5p and Sb 5p.", "The remaining notes are on the crystal's structure and ground state.", "The gap of a halide in r²SCAN+rVV10 is typically 25 to 35% too narrow, by our tests.", "With spin–orbit coupling a gap in r²SCAN+rVV10 is usually too narrow, so it needn't be nearer the real one than the gap without."], "structure": {"cell": {"a": 7.417, "c": 9.251}, "sites": [["Cs", "2d", "1/3", "2/3", 0.3332], ["K", "1a", 0, 0, 0], ["Sb", "2d", "1/3", "2/3", 0.8097], ["Cl", "3e", 0.5, 0, 0], ["Cl", "6i", 0.1685, 0.8315, 0.6637]], "relaxed_in": "r²SCAN+rVV10", "starting_structure": "a calculated one, made by putting other elements into a structure from the Materials Project or the Crystallography Open Database and relaxing it with the learned potential PET-OMat"}, "values": {"filled_shells": {"Cs 5p": {"electrons_per_atom": 6.0, "centre_eV": -7.71, "lower_mark_eV": -7.8, "upper_mark_eV": -7.6}, "K 3p": {"electrons_per_atom": 6.0, "centre_eV": -13.87, "lower_mark_eV": -13.9, "upper_mark_eV": -13.8}, "Sb 5s": {"electrons_per_atom": 1.9, "centre_eV": -7.73, "lower_mark_eV": -13.4, "upper_mark_eV": -0.6}, "Sb 5p": {"electrons_per_atom": 2.0, "centre_eV": null, "lower_mark_eV": null, "upper_mark_eV": -3.2}, "Cl 3p": {"electrons_per_atom": 5.5, "centre_eV": -3.01, "lower_mark_eV": -4.9, "upper_mark_eV": -2.0}}, "shares_within_0.3_eV_of_the_valence_band_top_percent": {"Cl 3p": 68, "Sb 5s": 29, "Sb 5p": 2, "the rest": 2}, "shares_within_0.3_eV_of_the_conduction_band_bottom_percent": {"Sb 5p": 65, "Cl 3p": 22, "Sb 5s": 1, "the rest": 12}, "shares_of_the_highest_filled_state_percent": {"Cl 3p": 68, "Sb 5s": 30, "the rest": 1}, "shares_of_the_lowest_empty_state_percent": {"Sb 5p": 67, "Cl 3p": 20, "the rest": 12}}, "ground_state": {"method": "r²SCAN+rVV10", "program": "our DFT code", "energy_above_hull_meV_per_atom": 22, "magnetic_order": "none"}, "notes_on_the_results": {"notes": ["Part of Sb 5p lies far down, among the s bands, which pull its lower mark down to −15.4 eV, and can pull its centre too, which comes out at −6.18 eV, so neither is given as a value.", "The highest energy at which Cs 5p holds most of the states is −7.64 eV, and the next band begins 2.15 eV above that. The highest energy at which K 3p holds most of the states is −13.84 eV, and the next band begins 4.10 eV above that."]}, "run_times": {"this_property": ["Our DFT code, r²SCAN+rVV10 single point with density of states (14 atoms, 48 k-points, 486-point k-mesh for the density of states): 10 s on 16 vCPUs (AMD EPYC)."]}}